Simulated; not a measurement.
{"formula": "MgNiVO(PO4)2", "space_group": "Pnma", "property": "refractive index and optical absorption", "method": {"name": "r²SCAN+U by independent particles, moved to HSE06's gap, without excitons, local fields, phonons or spin–orbit coupling", "program": "dft", "known_error": "We have no test on magnets, and in our tests on 54 other crystals with direct gaps over 1.2 eV, it missed the refractive index measured below the gap by 3% on average."}, "notes": ["In a magnet one shift for all transitions is crude, and those within an ion's own shell, which colour many such crystals, are missing.", "The onsets share the error of HSE06's gap. In our tests on 44 magnetic insulators of 3d metals, HSE06 missed the measured gap, mostly an edge of absorption, by 0.7 eV on average, and was usually too wide.", "The remaining notes are on the crystal's structure and ground state.", "In our tests on oxides, the gap in r²SCAN with a U missed measured ones by 0.5 eV on average, and was about as often too wide as too narrow.", "r²SCAN+U can choose the wrong magnetic order, or give one to a crystal that really has none."], "values": {"refractive_index_at_long_wavelengths": 1.78, "electronic_permittivity": 3.18, "refractive_index_at_589_nm": 1.82, "refractive_index_at_589_nm_by_polarisation": {"along a": 1.82, "along b": 1.76, "along c": 1.86}, "birefringence_at_long_wavelengths": 0.081, "birefringence_at_589_nm": 0.096, "abbe_number": 33, "onset_of_direct_absorption_at_1_per_μm_eV": 3.65, "onset_above_band_gap_eV": 0.13, "onset_of_direct_absorption_at_10_per_μm_eV": 4.71, "direct_absorption_at_589_nm_per_μm": 0, "efficiency_of_an_ideal_solar_cell_0.5_μm_thick_by_direct_absorption_percent": 0.3}, "structure": {"cell": {"a": 13.918, "b": 6.219, "c": 7.32}, "sites": [["Mg", "4c", 0.2226, 0.25, 0.0741], ["Ni", "4a", 0, 0, 0], ["V", "4c", 0.1184, 0.25, 0.6495], ["P", "4c", 0.3076, 0.25, 0.6227], ["P", "4c", 0.4304, 0.25, 0.1446], ["O", "4c", 0.0102, 0.25, 0.4942], ["O", "4c", 0.0608, 0.25, 0.8533], ["O", "4c", 0.2301, 0.25, 0.4711], ["O", "4c", 0.2452, 0.25, 0.7997], ["O", "4c", 0.4736, 0.25, 0.3358], ["O", "8d", 0.1355, 0.5378, 0.1141], ["O", "8d", 0.1402, 0.5613, 0.6217]], "relaxed_in": "r²SCAN+U (U = 2.4 eV on Ni and 1 eV on V)", "starting_structure": "a calculated one from the Materials Project"}, "ground_state": {"method": "r²SCAN+U", "program": "dft", "energy_above_hull_meV_per_atom": 31, "magnetic_order": "antiferromagnetic"}, "notes_on_the_results": {"notes": ["Every transition is moved up by 1.68 eV, which makes the least direct gap 3.65 eV, as in HSE06. The band gap in HSE06 is 3.52 eV, and without phonons nothing is absorbed between the two.", "The transition across r²SCAN+U's least direct gap is forbidden or nearly so: its Kane energy 2|p|²/m is under 0.01 eV. No transition at that point up to 3.0 eV higher has a mean Kane energy of 1 eV.", "The polarisations' onsets lie close together: their spread, from where one reaches 1 per μm to where all do, is 0.01 eV.", "Up to 11 eV, the mean ε₂, smoothed by 0.1 eV, has peaks of 1.7 at 4.9 eV, 1.5 at 5.8 eV, 2.5 at 7.4 eV and 2.3 at 8.7 eV."]}, "run_times": {"this_property": ["HSE06 single point with band energies (112 atoms, 4 k-points, bands at 3 k-points, spin-polarised): 7.2 min on 32 vCPUs (Intel Xeon).", "r²SCAN+U single point with independent-particle optics (112 atoms, 32 k-points, 790 bands, k·p interpolation between the k-points, spin-polarised): 7.4 min on 16 vCPUs (AMD EPYC).", "r²SCAN+U single point with independent-particle optics (112 atoms, 32 k-points, 1 k-point for the optics, 228 empty bands, spin-polarised): 35 min on 16 vCPUs (Intel Xeon).", "Together these used 15 vCPU-hours."]}}